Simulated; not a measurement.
{"material": "W₅Si₃ on InGaAs₂(110)", "family": "metallic compounds on III–V and II–VI semiconductors", "design": {"semiconductor": "InGaAs2", "face": "(110)", "contact": "W5Si3"}, "name": "W₅Si₃ on InGaAs₂(110)", "semiconductor": "InGaAs2", "semiconductor_face": "(110)", "contact": "W5Si3", "contact_structure": "W₅Si₃ type", "contact_space_group": "I4/mcm", "spin": "none, so any magnetic order is left out", "terminating_element": null, "segregated_element": null, "method": "Periodic cells of alternating semiconductor and contact, each with two interfaces and its own orientation of the contact, which takes the strain. The learned potential PET-MAD chose each cell's endings and arrangement. Our DFT code then relaxed all but the semiconductor's middle in r²SCAN (PAW, 480 eV). A barrier joins r²SCAN's Fermi level to the bulk's HSE06 band edges through the electrostatic potential in that middle, with spin–orbit coupling in the valence edge. It and the interface energy are means of the cell's two interfaces. The interface energy is against the bulk semiconductor and the strained contact, whose strain energy is the learned potential's, at the chemical potentials given, which are in the middle of any range that is left free, and against the pure element for any added atoms. That with no reservoir has each cell at the potentials that favour it least, of those that the two crystals allow with the difference between the two mixed elements held as given. A relaxation has settled once its forces are under 0.12 eV/Å and the next step promises under 0.03 eV, or once they are under 0.35 eV/Å and two steps have gained under 0.03 eV.", "check_against_measurements": {"summary": "This method failed its comparison with measurements on such contacts. Against 47 published barriers of cleanly laid contacts on III–V crystals, nearly all pure metals and two on an antimony-covered face, it was 0.30 eV off (root mean square), and 0.19 eV too low on average. The difference between two contacts on one crystal was 0.22 eV off, which is worse than the 0.17 eV of predicting none, though the difference between two semiconductors under one metal did beat that. These compounds, the ordered alloys and interface energies are unchecked. So these values are this method's, and aren't known to be a real contact's.", "properties": {}}, "notes": ["with one cell, the barrier is that of the arrangement found, and another search could give a different one", "arsenic's chemical potential is against its layers as r²SCAN relaxed them, which lie much further apart than in grey arsenic", "every interface is clean and at 0 K; the search lets the outer 3 to 4 Å of each crystal mix, which for a reactive metal can take up most or all of the contact, as that may be only 11 Å thick", "the search is short and can miss the lowest arrangement, and the barriers have no image lowering or band bending", "the k-mesh is shifted to leave out the zone's centre, so states at a band's very edge aren't sampled; a negative barrier means that the Fermi level lies in the band, and its size is rough", "VASP supplied the band edges' small steps from the k-mesh to the true extrema, and the spin–orbit shift", "the two mixed elements' chemical potentials differ as the energies of formation of InAs and GaAs do, or as nearly as the contact allows", "InGaAs₂ is an ordered crystal, which stands for the alloy with equal parts"], "caution": "Some of these results are doubtful; see the notes after them.", "electron_barrier_eV": -0.08, "hole_barrier_eV": 0.6, "hse06_band_gap_eV": 0.52, "interface_energy_J_per_m2": 1.6, "interface_energy_with_no_reservoir_J_per_m2": 1.69, "values_are": "means over the cells", "cells_without_a_result": 0, "barrier_standard_error_eV": 0.14, "barrier_standard_error_is": "from the 0.14 eV by which such a contact's cells usually scatter", "chemical_potentials_against_the_elements_eV": {"In": -0.36, "Ga": -0.49, "As": -0.36, "W": -0.13, "Si": -0.21}, "cells": [{"contact_face": "(110)", "contact_strains_percent": [0.0, -2.5], "area_angstrom2": 98.4, "formula": "As57Ga27In28Si45W72", "electron_barrier_eV": -0.08, "hole_barrier_eV": 0.6, "interface_energy_J_per_m2": 1.6, "rough_electron_barriers_at_the_semiconductors_upper_and_lower_faces_from_the_field_in_its_middle_eV": [-0.01, -0.16], "k_mesh": [4, 2, 1], "largest_force_eV_per_angstrom": 0.071, "relaxation_settled": true, "thickest_mixed_layer_angstrom": 0.0, "contact_atoms": 117, "contact_atoms_over_3.6_angstrom_from_the_semiconductors": 88, "structure_from_the_learned_potential": {"lattice_angstrom": [[4.154, 5.92, 0.0], [-12.462, 5.92, 0.0], [1.324, 1.547, 46.68]], "species": ["W", "W", "W", "W", "W", "W", "Si", "Si", "Si", "W", "W", "W", "W", "W", "W", "Si", "Si", "Si", "Si", "Si", "Si", "As", "As", "In", "In", "As", "As", "As", "In", "In", "Ga", "As", "As", "Ga", "Ga", "As", "Ga", "As", "As", "As", "In", "As", "As", "In", "In", "In", "Ga", "Ga", "Ga", "Ga", "As", "As", "As", "As", "As", "In", "As", "In", "As", "In", "As", "In", "Ga", "As", "Ga", "As", "Ga", "As", "Ga", "As", "As", "In", "As", "In", "As", "In", "As", "In", "Ga", "As", "Ga", "As", "Ga", "As", "Ga", "As", "As", "In", "As", "In", "As", "In", "As", "In", "Ga", "As", "Ga", "As", "Ga", "As", "Ga", "As", "As", "As", "As", "As", "In", "In", "In", "In", "Ga", "Ga", "Ga", "Ga", "As", "As", "As", "As", "As", "In", "As", "In", "As", "As", "In", "In", "Ga", "Ga", "As", "Ga", "As", "As", "As", "W", "W", "W", "W", "W", "W", "Si", "Si", "Si", "W", "W", "W", "W", "W", "W", "Si", "Si", "Si", "Si", "Si", "Si", "W", "W", "W", "W", "W", "W", "Si", "Si", "Si", "W", "W", "W", "W", "W", "W", "Si", "Si", "Si", "W", "W", "W", "Si", "Si", "Si", "W", "W", "W", "W", "W", "W", "W", "W", "W", "Si", "Si", "Si", "W", "W", "W", "W", "W", "W", "Si", "Si", "Si", "Si", "Si", "Si", "W", "W", "W", "W", "W", "W", "Si", "Si", "Si", "W", "W", "W", "W", "W", "W", "Si", "Si", "Si", "W", "W", "W", "Si", "Si", "Si", "W", "W", "W"], "cartesian_positions_angstrom": [[0.962, 7.506, -17.842], [-5.647, 8.75, -17.863], [-2.897, 4.824, -17.791], [-8.772, 9.542, -17.777], [-0.131, 0.869, -17.767], [-5.97, 5.583, -17.801], [-7.897, 4.195, -16.922], [-10.685, 8.177, -16.863], [-0.987, 6.211, -16.856], [-5.44, 3.025, -16.846], [-8.101, 6.983, -16.85], [-10.392, 5.398, -16.836], [-3.457, 7.369, -16.844], [-0.724, 3.442, -16.78], [1.454, 5.006, -16.694], [-3.151, 3.149, -15.877], [-7.139, 9.145, -15.85], [-1.71, 1.231, -15.703], [-5.771, 7.216, -15.693], [-4.395, 5.232, -15.664], [-8.581, 11.105, -15.629], [-9.351, 6.364, -14.696], [0.37, 4.418, -14.096], [-2.213, 8.819, -14.064], [-1.852, 3.069, -13.488], [-4.198, 4.468, -13.372], [-8.376, 10.385, -13.301], [-8.315, 4.625, -13.256], [-10.274, 8.559, -13.348], [-6.171, 8.885, -13.289], [0.01, 5.942, -11.745], [-2.083, 7.336, -11.767], [-2.058, 1.395, -11.511], [-4.117, 5.966, -11.412], [-8.35, 11.834, -11.296], [-6.245, 7.23, -11.326], [-8.316, 5.869, -11.17], [-10.412, 7.192, -11.18], [-0.018, 4.638, -9.519], [-4.136, 4.571, -9.372], [-2.004, 8.814, -9.508], [-8.339, 10.454, -9.272], [-8.258, 4.462, -9.215], [-2.064, 2.989, -9.38], [-6.239, 8.887, -9.292], [-10.455, 8.934, -9.25], [-0.009, 5.925, -7.314], [-4.138, 5.914, -7.271], [-8.318, 11.857, -7.234], [-8.288, 5.919, -7.225], [-2.065, 7.301, -7.338], [-2.078, 1.383, -7.301], [-6.222, 7.267, -7.248], [-10.388, 7.274, -7.239], [-8.308, 4.557, -5.193], [-6.231, 8.88, -5.193], [-4.154, 4.557, -5.193], [-6.231, 2.96, -5.193], [-8.308, 10.478, -5.193], [-10.385, 8.88, -5.193], [0.0, 4.557, -5.193], [-2.077, 2.96, -5.193], [-8.308, 5.92, -3.116], [-6.231, 7.283, -3.116], [-4.154, 5.92, -3.116], [-2.077, 7.283, -3.116], [-12.462, 5.92, -3.116], [-10.385, 7.283, -3.116], [0.0, 5.92, -3.116], [-2.077, 1.363, -3.116], [-8.308, 4.557, -1.038], [-6.231, 8.88, -1.038], [-4.154, 4.557, -1.038], [-6.231, 2.96, -1.038], [-8.308, 10.478, -1.038], [-10.385, 8.88, -1.038], [0.0, 4.557, -1.038], [-2.077, 2.96, -1.038], [-8.308, 5.92, 1.038], [-6.231, 7.283, 1.038], [-4.154, 5.92, 1.038], [-2.077, 7.283, 1.038], [-12.462, 5.92, 1.038], [-10.385, 7.283, 1.038], [0.0, 5.92, 1.038], [-2.077, 1.363, 1.038], [-8.308, 4.557, 3.116], [-6.231, 8.88, 3.116], [-4.154, 4.557, 3.116], [-2.077, 8.88, 3.116], [-8.308, 10.478, 3.116], [-10.385, 8.88, 3.116], [0.0, 4.557, 3.116], [-2.077, 2.96, 3.116], [-8.308, 5.92, 5.193], [-6.231, 7.283, 5.193], [-4.154, 5.92, 5.193], [-2.077, 7.283, 5.193], [-12.462, 5.92, 5.193], [-10.385, 7.283, 5.193], [0.0, 5.92, 5.193], [-2.077, 1.363, 5.193], [-8.323, 10.4, 7.178], [-8.309, 4.568, 7.241], [-0.005, 4.546, 7.26], [-4.151, 4.557, 7.282], [-6.202, 8.855, 7.279], [-2.087, 2.964, 7.268], [-2.081, 8.876, 7.287], [-10.424, 8.813, 7.371], [-8.343, 11.805, 9.161], [-8.368, 5.916, 9.299], [0.002, 5.92, 9.309], [-4.114, 5.924, 9.355], [-6.212, 7.227, 9.355], [-2.08, 1.322, 9.321], [-2.053, 7.288, 9.414], [-10.474, 7.25, 9.535], [-8.531, 10.102, 10.94], [-6.118, 9.09, 11.161], [0.169, 4.443, 11.298], [-2.186, 9.085, 11.316], [-8.298, 4.823, 11.43], [-4.06, 4.476, 11.414], [-1.963, 2.939, 11.36], [-10.5, 8.507, 12.014], [-8.314, 11.194, 12.993], [-0.277, 4.954, 13.62], [-0.957, 1.568, 13.598], [-3.462, 5.118, 13.714], [-9.69, 6.459, 13.785], [-2.718, 8.257, 13.839], [-6.15, 8.85, 13.883], [1.084, 2.369, 15.091], [-7.238, 11.004, 15.221], [-4.395, 10.196, 15.248], [-1.866, 3.321, 15.254], [-4.568, 7.195, 15.284], [-1.668, 6.34, 15.3], [-9.354, 9.69, 15.75], [-6.571, 5.742, 15.844], [0.34, 7.756, 15.844], [2.804, 6.528, 16.09], [0.679, 4.973, 16.146], [-4.12, 4.572, 16.239], [-9.04, 6.944, 16.218], [-2.106, 8.967, 16.255], [-6.907, 8.45, 16.286], [-11.435, 6.74, 17.126], [-0.34, 2.794, 17.142], [-4.494, 8.71, 17.246], [-5.859, 10.675, 17.242], [-1.714, 4.785, 17.249], [-3.112, 6.751, 17.261], [-8.275, 10.466, 18.114], [-10.414, 8.933, 18.112], [-2.711, 2.567, 18.136], [-0.706, 6.974, 18.155], [-7.632, 4.995, 18.167], [-5.509, 6.526, 18.181], [1.758, 5.754, 18.292], [-5.174, 3.786, 18.381], [-7.984, 7.723, 18.385], [-2.97, 8.323, 19.238], [-9.921, 6.347, 19.211], [-0.183, 4.364, 19.198], [-6.023, 9.107, 19.231], [-0.462, 1.222, 19.173], [-3.241, 5.165, 19.237], [-8.445, 4.427, 20.59], [1.252, 2.449, 20.565], [-1.502, 6.395, 20.588], [-5.879, 4.772, 20.638], [-8.657, 8.72, 20.624], [1.054, 6.745, 20.6], [-4.704, 7.086, 20.602], [-7.482, 11.03, 20.574], [-1.918, 3.133, 20.572], [-7.27, 6.737, 20.637], [2.429, 4.77, 20.598], [-4.483, 2.794, 20.627], [-6.014, 9.118, 21.988], [-0.468, 1.222, 21.968], [-3.228, 5.167, 21.987], [-2.976, 8.313, 21.992], [-9.915, 6.342, 21.977], [-0.205, 4.363, 21.973], [-7.965, 7.73, 22.928], [1.74, 5.756, 22.919], [-5.179, 3.781, 22.93], [-7.693, 4.958, 23.01], [-10.463, 8.912, 23.004], [-0.754, 6.928, 23.009], [-5.453, 6.552, 23.016], [-8.233, 10.499, 23.011], [-2.676, 2.599, 23.005], [-4.496, 8.714, 24.03], [-11.424, 6.745, 24.032], [-1.717, 4.766, 24.032], [-5.888, 10.693, 24.03], [-0.338, 2.792, 24.033], [-3.105, 6.74, 24.034], [-9.081, 6.94, 25.054], [0.626, 4.957, 25.06], [-2.142, 8.9, 25.048], [-6.848, 8.527, 25.047], [2.852, 6.547, 25.066], [-4.06, 4.575, 25.051], [-6.574, 5.76, 25.122], [-9.35, 9.699, 25.145], [0.362, 7.719, 25.133], [-8.524, 4.362, 26.064], [1.163, 2.388, 26.11], [-1.598, 6.338, 26.091], [-7.406, 11.098, 26.094], [-1.84, 3.192, 26.089], [-4.617, 7.141, 26.089], [-9.845, 6.382, 27.469], [-0.138, 4.416, 27.494], [-2.904, 8.362, 27.473], [-7.263, 6.747, 27.402], [2.415, 4.767, 27.451], [-4.49, 2.799, 27.407], [-6.08, 9.071, 27.446], [-0.541, 1.148, 27.523], [-3.3, 5.116, 27.478], [-8.653, 8.716, 27.435], [1.031, 6.735, 27.435], [-5.873, 4.774, 27.386]]}, "structure_relaxed_in_r2scan": {"lattice_angstrom": [[4.154, 5.92, 0.0], [-12.462, 5.92, 0.0], [1.322, 1.556, 46.64]], "species": ["W", "W", "W", "W", "W", "W", "Si", "Si", "Si", "W", "W", "W", "W", "W", "W", "Si", "Si", "Si", "Si", "Si", "Si", "As", "As", "In", "In", "As", "As", "As", "In", "In", "Ga", "As", "As", "Ga", "Ga", "As", "Ga", "As", "As", "As", "In", "As", "As", "In", "In", "In", "Ga", "Ga", "Ga", "Ga", "As", "As", "As", "As", "As", "In", "As", "In", "As", "In", "As", "In", "Ga", "As", "Ga", "As", "Ga", "As", "Ga", "As", "As", "In", "As", "In", "As", "In", "As", "In", "Ga", "As", "Ga", "As", "Ga", "As", "Ga", "As", "As", "In", "As", "In", "As", "In", "As", "In", "Ga", "As", "Ga", "As", "Ga", "As", "Ga", "As", "As", "As", "As", "As", "In", "In", "In", "In", "Ga", "Ga", "Ga", "Ga", "As", "As", "As", "As", "As", "In", "As", "In", "As", "As", "In", "In", "Ga", "Ga", "As", "Ga", "As", "As", "As", "W", "W", "W", "W", "W", "W", "Si", "Si", "Si", "W", "W", "W", "W", "W", "W", "Si", "Si", "Si", "Si", "Si", "Si", "W", "W", "W", "W", "W", "W", "Si", "Si", "Si", "W", "W", "W", "W", "W", "W", "Si", "Si", "Si", "W", "W", "W", "Si", "Si", "Si", "W", "W", "W", "W", "W", "W", "W", "W", "W", "Si", "Si", "Si", "W", "W", "W", "W", "W", "W", "Si", "Si", "Si", "Si", "Si", "Si", "W", "W", "W", "W", "W", "W", "Si", "Si", "Si", "W", "W", "W", "W", "W", "W", "Si", "Si", "Si", "W", "W", "W", "Si", "Si", "Si", "W", "W", "W"], "cartesian_positions_angstrom": [[0.988, 7.478, -17.816], [-5.656, 8.739, -17.825], [-2.901, 4.827, -17.807], [-8.762, 9.544, -17.789], [-0.125, 0.885, -17.776], [-5.941, 5.563, -17.752], [-7.893, 4.204, -16.89], [-10.665, 8.167, -16.789], [-0.99, 6.209, -16.824], [-5.45, 3.01, -16.827], [-8.128, 6.995, -16.841], [-10.367, 5.383, -16.817], [-3.423, 7.373, -16.803], [-0.709, 3.442, -16.78], [1.446, 4.987, -16.668], [-3.131, 3.149, -15.89], [-7.137, 9.141, -15.827], [-1.68, 1.222, -15.699], [-5.762, 7.226, -15.67], [-4.367, 5.251, -15.651], [-8.582, 11.1, -15.64], [-9.342, 6.37, -14.703], [0.35, 4.448, -14.077], [-2.176, 8.74, -14.073], [-1.854, 3.027, -13.541], [-4.23, 4.468, -13.352], [-8.38, 10.365, -13.296], [-8.282, 4.604, -13.289], [-10.319, 8.56, -13.392], [-6.145, 8.864, -13.341], [0.016, 5.918, -11.767], [-2.093, 7.321, -11.741], [-2.084, 1.413, -11.482], [-4.147, 5.97, -11.408], [-8.38, 11.839, -11.312], [-6.275, 7.245, -11.324], [-8.335, 5.858, -11.205], [-10.429, 7.187, -11.207], [-0.018, 4.644, -9.51], [-4.156, 4.584, -9.358], [-2.017, 8.814, -9.516], [-8.351, 10.46, -9.278], [-8.269, 4.47, -9.226], [-2.073, 3.009, -9.375], [-6.254, 8.891, -9.303], [-10.46, 8.919, -9.271], [-0.014, 5.924, -7.318], [-4.15, 5.917, -7.268], [-8.324, 11.851, -7.241], [-8.298, 5.916, -7.232], [-2.074, 7.302, -7.336], [-2.082, 1.385, -7.302], [-6.233, 7.274, -7.25], [-10.394, 7.272, -7.243], [-8.308, 4.557, -5.193], [-6.231, 8.88, -5.193], [-4.154, 4.557, -5.193], [-6.231, 2.96, -5.193], [-8.308, 10.478, -5.193], [-10.385, 8.88, -5.193], [0.0, 4.557, -5.193], [-2.077, 2.96, -5.193], [-8.308, 5.92, -3.116], [-6.231, 7.283, -3.116], [-4.154, 5.92, -3.116], [-2.077, 7.283, -3.116], [-12.462, 5.92, -3.116], [-10.385, 7.283, -3.116], [0.0, 5.92, -3.116], [-2.077, 1.363, -3.116], [-8.308, 4.557, -1.038], [-6.231, 8.88, -1.038], [-4.154, 4.557, -1.038], [-6.231, 2.96, -1.038], [-8.308, 10.478, -1.038], [-10.385, 8.88, -1.038], [0.0, 4.557, -1.038], [-2.077, 2.96, -1.038], [-8.308, 5.92, 1.038], [-6.231, 7.283, 1.038], [-4.154, 5.92, 1.038], [-2.077, 7.283, 1.038], [-12.462, 5.92, 1.038], [-10.385, 7.283, 1.038], [0.0, 5.92, 1.038], [-2.077, 1.363, 1.038], [-8.308, 4.557, 3.116], [-6.231, 8.88, 3.116], [-4.154, 4.557, 3.116], [-2.077, 8.88, 3.116], [-8.308, 10.478, 3.116], [-10.385, 8.88, 3.116], [0.0, 4.557, 3.116], [-2.077, 2.96, 3.116], [-8.308, 5.92, 5.193], [-6.231, 7.283, 5.193], [-4.154, 5.92, 5.193], [-2.077, 7.283, 5.193], [-12.462, 5.92, 5.193], [-10.385, 7.283, 5.193], [0.0, 5.92, 5.193], [-2.077, 1.363, 5.193], [-8.316, 10.389, 7.178], [-8.31, 4.57, 7.248], [0.004, 4.536, 7.245], [-4.163, 4.565, 7.286], [-6.193, 8.842, 7.297], [-2.095, 2.976, 7.252], [-2.089, 8.873, 7.296], [-10.415, 8.8, 7.377], [-8.339, 11.788, 9.17], [-8.368, 5.898, 9.333], [-0.014, 5.914, 9.284], [-4.123, 5.915, 9.378], [-6.224, 7.227, 9.383], [-2.086, 1.296, 9.263], [-2.061, 7.279, 9.408], [-10.466, 7.242, 9.526], [-8.535, 10.15, 10.998], [-6.131, 9.101, 11.2], [0.129, 4.474, 11.282], [-2.16, 9.048, 11.338], [-8.27, 4.792, 11.464], [-4.061, 4.481, 11.449], [-1.974, 2.927, 11.271], [-10.538, 8.55, 11.971], [-8.444, 11.274, 13.071], [-0.221, 4.88, 13.648], [-1.068, 1.665, 13.563], [-3.496, 5.108, 13.745], [-9.714, 6.523, 13.777], [-2.672, 8.308, 13.864], [-6.161, 8.85, 13.893], [1.048, 2.395, 15.037], [-7.209, 10.996, 15.199], [-4.366, 10.188, 15.228], [-1.902, 3.351, 15.267], [-4.546, 7.178, 15.252], [-1.635, 6.361, 15.284], [-9.362, 9.714, 15.708], [-6.563, 5.754, 15.783], [0.369, 7.729, 15.814], [2.817, 6.564, 16.069], [0.688, 4.985, 16.151], [-4.116, 4.59, 16.251], [-9.033, 6.951, 16.192], [-2.095, 8.967, 16.273], [-6.905, 8.444, 16.278], [-11.431, 6.75, 17.081], [-0.33, 2.813, 17.123], [-4.487, 8.711, 17.208], [-5.842, 10.684, 17.214], [-1.693, 4.807, 17.232], [-3.104, 6.76, 17.232], [-8.278, 10.469, 18.083], [-10.392, 8.923, 18.08], [-2.709, 2.582, 18.144], [-0.689, 6.992, 18.163], [-7.608, 4.999, 18.147], [-5.508, 6.543, 18.176], [1.766, 5.774, 18.276], [-5.156, 3.794, 18.387], [-7.977, 7.719, 18.375], [-2.963, 8.332, 19.231], [-9.928, 6.351, 19.203], [-0.176, 4.361, 19.196], [-6.01, 9.122, 19.217], [-0.448, 1.223, 19.169], [-3.217, 5.173, 19.231], [-8.424, 4.44, 20.577], [1.268, 2.461, 20.557], [-1.485, 6.402, 20.592], [-5.868, 4.774, 20.644], [-8.643, 8.725, 20.617], [1.065, 6.748, 20.606], [-4.7, 7.084, 20.596], [-7.486, 11.035, 20.567], [-1.92, 3.141, 20.569], [-7.258, 6.746, 20.636], [2.435, 4.772, 20.58], [-4.479, 2.797, 20.644], [-5.986, 9.13, 21.96], [-0.445, 1.232, 21.947], [-3.208, 5.177, 21.969], [-2.982, 8.306, 21.972], [-9.916, 6.347, 21.958], [-0.214, 4.363, 21.953], [-7.954, 7.736, 22.909], [1.754, 5.75, 22.896], [-5.174, 3.785, 22.919], [-7.686, 4.95, 23.005], [-10.443, 8.909, 23.003], [-0.742, 6.927, 23.026], [-5.451, 6.564, 23.02], [-8.228, 10.51, 23.01], [-2.669, 2.611, 23.006], [-4.489, 8.714, 24.033], [-11.414, 6.748, 24.03], [-1.706, 4.77, 24.034], [-5.879, 10.696, 24.017], [-0.324, 2.798, 24.021], [-3.099, 6.739, 24.033], [-9.054, 6.938, 25.038], [0.655, 4.961, 25.048], [-2.118, 8.893, 25.032], [-6.859, 8.544, 25.03], [2.844, 6.552, 25.049], [-4.069, 4.572, 25.03], [-6.567, 5.76, 25.126], [-9.338, 9.709, 25.16], [0.367, 7.726, 25.152], [-8.533, 4.368, 26.062], [1.151, 2.391, 26.116], [-1.613, 6.333, 26.115], [-7.366, 11.11, 26.1], [-1.813, 3.19, 26.082], [-4.593, 7.136, 26.106], [-9.807, 6.4, 27.453], [-0.124, 4.412, 27.474], [-2.895, 8.375, 27.465], [-7.243, 6.752, 27.414], [2.432, 4.766, 27.474], [-4.465, 2.81, 27.439], [-6.069, 9.064, 27.435], [-0.558, 1.152, 27.502], [-3.325, 5.115, 27.453], [-8.636, 8.731, 27.46], [1.027, 6.73, 27.466], [-5.891, 4.766, 27.399]]}}], "notes_on_the_results": {"notes": ["at electron barriers under 0.17 eV the Fermi level is inside r²SCAN's own conduction band, whose electrons may hold the barrier up", "the search could add or remove atoms at the chemical potentials given, as if from a reservoir, and the interface energy includes what that gained; had the two crystals been their only source, with pure elements left over or the alloy's proportions shifted, the same cells would give 1.69 J/m², or less if those elements reacted in turn", "the calculated gap is 0.2 to 0.4 eV narrower than the measured one"]}, "run_times": ["structure search with the learned potential PET-MAD, 2 runs (208 to 229 atoms): 1,192 to 2,091 s each on 16 vCPUs (AMD EPYC).", "r²SCAN relaxation in our DFT code (229 atoms): 333 s on 60 vCPUs (AMD EPYC).", "r²SCAN single point in our DFT code (229 atoms): 512 s on 60 vCPUs (AMD EPYC)."]}